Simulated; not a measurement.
{"formula": "Y4N2S3", "space_group": "C2/m", "property": "elastic stiffness", "method": {"name": "r²SCAN, from the stresses under strains of about 1% with the atoms relaxed, at 0 K", "program": "dft", "known_error": "In our tests of r²SCAN on semiconductors and insulators without moments, the bulk modulus was typically 6% from the measured one (167 crystals), and the shear modulus 4%, mostly too high (57)."}, "notes": ["The constants are the independent ones, in Voigt's notation, with x along a and y in the plane of a and b.", "The first three moduli are a polycrystal's, as Hill's means of Reuss's and Voigt's bounds, and they give the sound speeds and the Debye temperature. The hydrostatic bulk modulus is a single crystal's, in the limit of zero pressure. The minimum conductivity is Cahill's estimate of what vibrations alone would carry in the same solid fully disordered, at high temperature, and isn't the crystal's.", "An elastically stable crystal can still have unstable vibrations.", "The remaining notes are on the crystal's structure and ground state.", "The gap in r²SCAN is typically 20 to 30% too narrow, by our tests."], "caution": "The crystal's structure or ground state is in some doubt; see the notes after the results.", "structure": {"cell": {"a": 12.925, "b": 3.832, "c": 9.854, "beta": 128.43}, "sites": [["Y", "4i", 0.2401, 0, 0.3518], ["Y", "4i", 0.437, 0, 0.1461], ["N", "4i", 0.3566, 0, 0.6388], ["S", "2a", 0, 0, 0], ["S", "4i", 0.1734, 0, 0.7833]], "relaxed_in": "r²SCAN", "starting_structure": "a calculated one from the Materials Project"}, "values": {"bulk_modulus_GPa": 84.6, "shear_modulus_GPa": 47.7, "young_modulus_GPa": 120, "poisson_ratio": 0.26, "elastically_stable": true, "elastic_constants_GPa": {"C11": 145, "C12": 59.7, "C13": 50.5, "C22": 176, "C23": 45.4, "C33": 142, "C44": 51.7, "C55": 32.1, "C66": 61.6, "C15": -14.2, "C25": -6.7, "C35": -2.8, "C46": -6.7}, "density_g_per_cm3": 4.17, "hydrostatic_bulk_modulus_GPa": 83.2, "bulk_modulus_bounds_GPa": [83.2, 86.0], "shear_modulus_bounds_GPa": [45.8, 49.6], "universal_anisotropy_index": 0.44, "bulk_over_shear_modulus": 1.77, "young_moduli_along_x_y_z_GPa": [111, 146, 121], "linear_compressibilities_along_x_y_z_per_TPa": [4.3, 3.17, 4.55], "longitudinal_sound_speed_km_per_s": 5.96, "transverse_sound_speed_km_per_s": 3.38, "mean_sound_speed_km_per_s": 3.76, "debye_temperature_K": 404, "minimum_lattice_thermal_conductivity_W_per_m_K": 0.92}, "ground_state": {"method": "r²SCAN", "program": "dft", "energy_above_hull_meV_per_atom": 0, "magnetic_order": "none"}, "notes_on_the_results": {"notes": ["The remaining notes are on the crystal's structure and ground state.", "Learned potentials relaxed some other structures of this formula and put them higher, and DFT didn't calculate them, so one may still be lower."]}, "run_times": {"this_property": ["r²SCAN relaxation in a fixed cell for the elastic constants, 9 runs (9 atoms, 108 k-points): from 7 s (3 steps) to 15 s (5 steps) on 16 vCPUs (AMD EPYC), summing to 94 s."]}}